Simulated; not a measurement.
{"formula": "K2S2O6", "space_group": "P321", "property": "lattice thermal conductivity", "of": {"temperature_K": 300}, "method": {"name": "harmonic phonons by finite displacements in r²SCAN", "program": "Our DFT code for the forces and phonopy 4.13 for the interpolation, with our own scripts for the force constants and sums", "known_error": "In our tests of r²SCAN, 11 of 136 crystals with a measured structure had an imaginary mode, and in 7 crystals whose lowest mode was at 20i to 73i cm⁻¹, VASP's lay within 9 cm⁻¹ of it."}, "notes": ["The remaining notes are on the crystal's structure and ground state.", "The gap in r²SCAN is typically 20 to 30% too narrow, by our tests."], "caution": "Some of these results are doubtful; see the notes after them.", "values": {"conductivity_W_per_m_K": null}, "structure": {"cell": {"a": 9.763, "c": 6.31}, "sites": [["K", "3e", 0.2903, 0, 0], ["K", "3f", 0.616, 0, 0.5], ["S", "2c", 0, 0, 0.3263], ["S", "2d", "1/3", "2/3", 0.1057], ["S", "2d", "1/3", "2/3", 0.7623], ["O", "6g", 0.0259, 0.8703, 0.2658], ["O", "6g", 0.1672, 0.6011, 0.1615], ["O", "6g", 0.3015, 0.7928, 0.7018]], "relaxed_in": "r²SCAN", "starting_structure": "a calculated one from the Materials Project"}, "ground_state": {"method": "r²SCAN", "program": "our DFT code", "energy_above_hull_meV_per_atom": 27, "magnetic_order": "none"}, "notes_on_the_results": {"notes": ["No conductivity was calculated, since the Boltzmann equation needs every phonon to be real.", "There are imaginary modes at 2 of the 4 wavevectors that were calculated. The lowest calculated mode is 28i cm⁻¹ at Γ. It has 66% of its kinetic energy on O and 25% on K. O moves furthest. So the crystal would distort at 0 K, unless zero-point motion prevents it. Heat can make such a structure stable, which harmonic phonons can't show.", "The remaining notes are on the crystal's structure and ground state.", "The crystal's relaxation moved far from the starting structure."]}, "run_times": {"this_property": ["Our DFT code, r²SCAN single point (30 atoms, 48 k-points): 31 s on 4 vCPUs (AMD EPYC).", "Our DFT code, r²SCAN single point, 138 runs: from 14 s (30 atoms, 48 k-points) to 76 s (60 atoms, 24 k-points) on 16 vCPUs (AMD EPYC), summing to 65 min.", "Our DFT code, r²SCAN DFPT permittivity and Born charges with their ground state (30 atoms, 36 k-points, further k-points of its own for the field's response): 22 s on 16 vCPUs (AMD EPYC).", "phonopy, phonon spectrum and thermal properties from given force constants (30 atoms): 8 s on 4 vCPUs (AMD EPYC).", "phonopy, phonon density of states from given force constants (30 atoms): 4 s on 4 vCPUs (AMD EPYC).", "Together these used 17 vCPU-hours."]}}